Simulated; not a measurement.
{"formula": "Ni2ZnGe", "space_group": "Fm-3m", "property": "surface energy and work function", "of": {"face": "(1 1 1)", "termination": "half a plane of Zn, with Ni at 0.83 Å beneath it as cut"}, "method": {"name": "r²SCAN on a slab", "program": "dft", "known_error": "In our r²SCAN tests, work functions were 0.2 eV too low on average and up to 0.7 (37 faces of 16 crystals), and five elements' mean surface energies within 21% of measurement; compounds' are untested."}, "notes": ["The slab has no spin, so any moment that Ni would take up at the face is left out.", "The surface stress is rough: in our test on one face of a metal, it went from 0.8 to 1.9 N/m with the mesh and the thickness.", "The cut leaves half of one plane on each side, and a face that ends in a whole plane can have very different values.", "The cut breaks 28.1 Ni–Zn (2.48 Å), 21.1 Ni–Ni (2.87 Å), 21.1 Zn–Ge (2.87 Å) and 14.0 Ni–Ge (2.48 Å) bonds per nm², for the two new faces together.", "The slab is bare and stoichiometric. A learned potential (PET-OMat) chose its cut and starting positions, from which r²SCAN relaxed it. A reconstruction may have been missed, and no other thickness was tried."], "structure": {"cell": {"a": 5.736}, "sites": [["Ni", "8c", 0.25, 0.25, 0.25], ["Zn", "4a", 0, 0, 0], ["Ge", "4b", 0.5, 0.5, 0.5]], "relaxed_in": "r²SCAN", "starting_structure": "a calculated one from the Materials Project", "slab": {"atoms": 40, "thickness_A": 16.6, "surface_cell": {"a": 4.06, "b": 7.03, "gamma": 90.0}}}, "values": {"surface_energy_J_per_m2": 1.51, "work_function_eV": 4.36, "tensile_surface_stress_averaged_over_directions_N_per_m": 2.1, "outer_atoms_move_out_from_slab_middle_A": {"Zn": -0.13}}, "ground_state": {"method": "r²SCAN", "program": "dft", "energy_above_hull_meV_per_atom": 49, "magnetic_order": "none"}, "notes_on_the_results": {"notes": ["Another cut of this face gives 1.45 J/m², as the mean of its two sides.", "Another cut of this face gives 1.4 J/m², as the mean of its two sides."]}, "run_times": {"this_property": ["The learned potential PET-OMat, first guess at the structure, which DFT may not use (4 atoms): 9 s on 4 vCPUs (AMD EPYC).", "The learned potential PET-OMat, screening and relaxations of candidate slabs, 3 runs (at most 112 atoms): from 29 s (1 face) to 78 s (7 faces) on 16 vCPUs, summing to 2.4 min.", "r²SCAN relaxation in a fixed cell (28 atoms, 63 k-points, cell with vacuum, 4 steps): 88 s on 4 vCPUs (Intel Xeon Platinum 8488C).", "r²SCAN single point (28 atoms, 140 k-points, cell with vacuum): 72 s on 16 vCPUs (AMD EPYC).", "r²SCAN single point (4 atoms, 4,480 k-points): 41 s on 4 vCPUs (Intel Xeon 6975P-C).", "r²SCAN relaxation in a fixed cell, 6 runs (cell with vacuum): from 18 s (20 atoms, 81 k-points, 5 steps) to 88 s (40 atoms, 54 k-points, 4 steps) on 16 vCPUs (AMD EPYC), summing to 4.6 min.", "r²SCAN single point, 7 runs: from 21 s (20 atoms, 196 k-points, cell with vacuum) to 1.9 min (40 atoms, 112 k-points, cell with vacuum) on 16 vCPUs (AMD EPYC), summing to 6.3 min.", "r²SCAN single point, 3 runs: from 38 s (4 atoms, 3,920 k-points) to 63 s (8 atoms, 2,300 k-points) on 4 vCPUs (AMD EPYC), summing to 2.3 min.", "Together these used 4.2 vCPU-hours.", "These runs were for 7 cuts of its faces together."]}}